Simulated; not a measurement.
{"formula": "RbBiCo2Cl8", "space_group": "R-3", "property": "relaxed structure and formation energy", "method": {"name": "r²SCAN+U+rVV10 (U = 2.3 eV on Co)", "program": "dft", "known_error": "On oxides and halides with a U in our tests, it missed measured formation enthalpies by 0.03 eV per atom and volumes by 2% on average. Its competing phases and elements may have used any of our builds. Put on one zero, their energies agreed within 0.13 meV per atom in nine of ten, but about one magnetic run in fifty ended in another state."}, "notes": ["A learned potential took the relaxation's first steps, and DFT finished it. No distortion of lower symmetry was looked for, except any that an order of spins or orbitals brings, so the crystal may be unstable against one.", "The values with spin–orbit coupling rest on a further run, with no atom moved and the spins started along c. All the others leave it out. In our tests on four compounds of Pb, formation energies lay 0.12 eV per atom below measured enthalpies on average without the coupling, and 0.03 below with it.", "The hull is built from a list of measured and predicted phases of these elements, in the same method. Most of those were relaxed by a learned potential and then loosely by DFT, which in a few left the potential's cell as it was.", "The energies of the metals with a U, and of O₂, F₂ and Cl₂, each have a shift that is fitted to measured formation enthalpies.", "A label such as Cl1 counts that element's sites, in the structure's order.", "The formation energy is relative to bcc Rb, rhombohedral Bi, Co's fitted energy and Cl₂'s fitted energy.", "Our list of phases has no other structure of this formula, so none was compared.", "In our tests on five chlorides and bromides, the gap in r²SCAN with a U was up to 1.5 eV too narrow.", "With spin–orbit coupling a gap in r²SCAN+U+rVV10 is usually too narrow, so it needn't be nearer the real one than the gap without.", "r²SCAN+U+rVV10 can choose the wrong magnetic order, or give one to a crystal that really has none."], "caution": "Some of these results are doubtful; see the notes after them.", "structure": {"cell": {"a": 6.391, "c": 27.265}, "sites": [["Rb", "3a", 0, 0, 0], ["Bi", "3b", 0, 0, 0.5], ["Co", "6c", 0, 0, 0.2523], ["Cl", "6c", 0, 0, 0.333], ["Cl", "18f", 0.0162, 0.3564, 0.5574]], "relaxed_in": "r²SCAN+U+rVV10 (U = 2.3 eV on Co)", "before_relaxation": {"source": "a calculated one from the Alexandria database", "space_group": "R-3", "cell": {"a": 6.517, "c": 29.431}, "sites": [["Rb", "3a", 0, 0, 0], ["Bi", "3b", 0, 0, 0.5], ["Co", "6c", 0, 0, 0.247], ["Cl", "6c", 0, 0, 0.3212], ["Cl", "18f", 0.0012, 0.3424, 0.5552]]}}, "values": {"formation_energy_eV_per_atom": -1.251, "energy_above_hull_meV_per_atom": 64, "band_gap_eV": 3.09, "gap_is_direct": true, "least_direct_gap_eV": 3.09, "density_g_per_cm3": 3.6, "volume_Å3_per_atom": 26.79, "magnetic_order": "antiferromagnetic", "kind_of_order_is_decided_in_this_method": true, "net_moment_μB_per_formula_unit": 0.0, "formation_energy_with_spin_orbit_eV_per_atom": -1.214, "band_gap_with_spin_orbit_eV": 2.51, "dimensions_of_bonding": 3, "is_polar": false, "nearest_neighbours_Å": {"Co–Cl": 2.2, "Bi–Cl": 2.72, "Rb–Cl": 3.59}, "neighbours": {"Rb": "12 Cl (6 at 3.59 and 6 at 3.69 Å) [RbCl₁₂ cuboctahedron]", "Bi": "6 Cl at 2.72 Å [BiCl₆ octahedron]", "Co": "4 Cl (1 at 2.20 and 3 at 2.30 Å) [CoCl₄ tetrahedron]", "Cl1": "1 Co at 2.20 Å and 3 Rb at 3.69 Å", "Cl2": "1 Co at 2.30 Å, 1 Bi at 2.72 Å (Co–Cl–Bi 121°) and 1 Rb at 3.59 Å"}, "lowest_mixture_of_other_formulas": [{"formula": "CoCl2", "space_group": "R-3m", "share_of_atoms": 0.5, "formation_energy_eV_per_atom": -1.06, "structure_is_from": "the Materials Project"}, {"formula": "RbBi2Cl7", "space_group": "P-1", "share_of_atoms": 0.278, "formation_energy_eV_per_atom": -1.407, "structure_is_by_analogy": true}, {"formula": "Rb2BiCl5", "space_group": "Pnma", "share_of_atoms": 0.222, "formation_energy_eV_per_atom": -1.773, "structure_is_from": "Alexandria"}], "energy_above_that_mixture_meV_per_atom": 64}, "notes_on_the_results": {"notes": ["The lowest orders that were compared lie within 1 meV per magnetic atom of each other, so in this method the crystal would order only below about 10 K, if at all, unless other pairs of spins couple more strongly.", "Through its 6 Cl, Bi shares corners with 6 Co. Through its 4 Cl, Co shares corners with 3 Bi. That count leaves out Rb.", "Occupations of the d shells' natural orbitals, out of 1 for each spin, with U = 2.3 eV on Co: Co, majority 1.00 × 2, 0.99 × 3 and minority 0.99 × 2, 0.14, 0.10 × 2.", "The electrons with a U may settle in several states, and this is the lowest that a search found in this cell.", "The band gap is direct, at a point near k = (0.32, 0.33, 0.16). Here k is in the reciprocal axes of the conventional cell."]}, "run_times": {"relaxation_and_ground_state": ["The learned potential PET-OMat, first guess at the structure, which DFT may not use (12 atoms): 7 s on 4 vCPUs (Intel Xeon).", "r²SCAN+U+rVV10 single point, 10 runs (12 atoms, spin-polarised): from 11 s (25 k-points, light settings) to 19 s (49 k-points, light settings) on 4 vCPUs (Intel Xeon), summing to 2.5 min.", "r²SCAN+U+rVV10 single point, 13 runs (spin-polarised): from 5 s (12 atoms, 64 k-points, light settings) to 21 s (12 atoms, 196 k-points) on 16 vCPUs, summing to 2.3 min.", "r²SCAN+U+rVV10 search for the lowest filling of the orbitals, 2 runs (12 atoms, 16 k-points, spin-polarised, light settings): 34 to 91 s each on 4 vCPUs (Intel Xeon).", "r²SCAN+U+rVV10 relaxation, 2 runs (12 atoms, 32 k-points, spin-polarised): 7 s (2 steps) and 23 s (8 steps) on 16 vCPUs.", "r²SCAN+U+rVV10 single point (12 atoms, 25 k-points, light settings): 25 s on 4 vCPUs (Intel Xeon).", "r²SCAN+U+rVV10 single point with band energies, 3 runs (12 atoms, 196 k-points, spin-polarised): from 13 s (bands at 39 k-points) to 25 s (bands at 52 k-points) on 16 vCPUs, summing to 61 s.", "r²SCAN+U+rVV10 single point with band energies (12 atoms, 25 k-points, bands at 12 k-points, spin-polarised): 28 s on 4 vCPUs (Intel Xeon).", "r²SCAN+U+rVV10+SOC single point with band energies, 2 runs (12 atoms, 25 k-points): 21 s (bands at 12 k-points) and 23 s (with a search for the band edges over many further k-points) on 16 vCPUs (Intel Xeon).", "Together these used 95 vCPU-minutes."]}}